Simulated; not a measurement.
{"formula": "Hf2Pd4Au3", "space_group": "C2/m", "property": "Bader charges", "method": {"name": "r²SCAN, with Bader's analysis of the density", "program": "our DFT code", "known_error": "In our tests on over 100 crystals, our DFT code's and VASP's mean charges of an element differed by 0.01 e in the median, and by about 0.3 e at most, in perchlorates, where our DFT code's match a calculation with all the electrons."}, "notes": ["Sites are numbered by element in the order of the structure's list, and are given only where an element's atoms differ by 0.05 e or more.", "A Bader charge is not an oxidation state: in a salt it's usually smaller, and in an alloy it also counts how the atoms share the space.", "Our own script averages the atoms' charges, and gives any maximum of the density on a bond between two like atoms of a non-metal or metalloid to those atoms.", "Electrons between the atoms, as in an electride, count as an atom's unless the density has a maximum there.", "The values leave out spin–orbit coupling."], "values": {"mean_charges_e": {"Hf": 1.88, "Pd": -0.46, "Au": -0.64}, "charges_of_unlike_sites_e": {"Pd1": -0.39, "Pd2": -0.54, "Au1": -0.71, "Au2": -0.6}, "mean_basin_volumes_Å3": {"Hf": 12.5, "Pd": 16.8, "Au": 19.0}}, "structure": {"cell": {"a": 9.009, "b": 4.031, "c": 8.632, "beta": 107.39}, "sites": [["Hf", "4i", 0.3304, 0, 0.7776], ["Pd", "4i", 0.0017, 0, 0.3255], ["Pd", "4i", 0.3333, 0, 0.1076], ["Au", "2a", 0, 0, 0], ["Au", "4i", 0.3349, 0, 0.4423]], "relaxed_in": "r²SCAN", "starting_structure": "a calculated one from the Alexandria database"}, "ground_state": {"method": "r²SCAN", "program": "our DFT code", "energy_above_hull_meV_per_atom": 9, "magnetic_order": "none"}, "run_times": {"this_property": ["Our DFT code, r²SCAN single point with Bader charges (9 atoms, 576 k-points): 15 s on 16 vCPUs (AMD EPYC)."]}}